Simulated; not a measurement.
{"formula": "Ta4V9", "space_group": "R-3m", "property": "plasma frequency and Fermi velocity", "method": {"name": "r²SCAN", "program": "The DFT code and BoltzTraP2 26.3.1", "known_error": "In our tests on 28 metals, its plasma frequencies missed the measured ones by 13% in the median and were mostly too high, most of all in the magnets Fe and FeSn, at 1.7 and 2.6 times the measured."}, "notes": ["BoltzTraP2 interpolated the bands from 6944 irreducible k-points. The sums over the Fermi surface are at 300 K, without spin–orbit coupling. The plasma frequency is Drude's, unscreened. All electrons are taken to have one mean free path λ, which isn't calculated. Correlations that make electrons heavier are left out.", "These are the figures of the magnetic order that is given, and can change much with that order.", "The remaining notes are on the crystal's structure and ground state.", "r²SCAN can give a metal moments that are too large, or that the real one lacks, and can choose the wrong order."], "caution": "The crystal's structure or ground state is in some doubt; see the notes after the results.", "values": {"plasma_frequency_eV": 2.54, "rms_fermi_velocity_1e5_m_per_s": 1.94, "resistivity_times_mean_free_path_1e-16_ohm_m2": 17.3, "lowest_plasma_frequency_eV": 2.04, "highest_plasma_frequency_eV": 2.75, "resistivity_times_mean_free_path_along_best_axis_1e-16_ohm_m2": 15.5, "resistivity_times_mean_free_path_along_worst_axis_1e-16_ohm_m2": 22.4, "spin_polarisation_of_current_percent": -12}, "structure": {"cell": {"a": 4.956, "c": 27.404}, "sites": [["Ta", "6c", 0, 0, 0.1673], ["Ta", "6c", 0, 0, 0.3522], ["V", "3a", 0, 0, 0], ["V", "6c", 0, 0, 0.4567], ["V", "18h", 0.1657, 0.8343, 0.7424]], "relaxed_in": "r²SCAN", "starting_structure": "a calculated one from the Open Quantum Materials Database"}, "ground_state": {"method": "r²SCAN", "program": "dft", "energy_above_hull_meV_per_atom": 69, "magnetic_order": "ferromagnetic", "kind_of_order_is_decided_in_this_method": false}, "notes_on_the_results": {"notes": ["The plasma frequency is 2.75 eV in the ab plane and 2.04 along c, with a root mean square of 2.54.", "The resistivity times λ is 15.5 × 10⁻¹⁶ Ω m² in the ab plane and 22.4 along c, with a harmonic mean of 17.3.", "The mean plasma frequency is 1.68 eV for the majority spin and 1.90 eV for the minority spin, which add in squares. In these sums the two spins have 0.39 and 0.59 states per eV and atom, with root-mean-square velocities of 2.04 and 1.87 × 10⁵ m/s. With one relaxation time, the current's spin polarisation is 12%, in favour of the minority spin.", "The remaining notes are on the crystal's structure and ground state.", "The magnetic order is undecided, since the lowest states are too close to rank with confidence."]}, "run_times": {"this_property": ["r²SCAN single point with band energies, 28 runs (13 atoms, 512 k-points, spin-polarised): from 25 s (bands at 50 k-points) to 88 s (bands at 534 k-points) on 16 vCPUs (AMD EPYC), summing to 30 min.", "BoltzTraP2, band interpolation and Boltzmann transport, 5 runs (13 atoms, 20 bands): from 6 s (50 irreducible k-points) to 63 s (2,317 irreducible k-points) on 4 vCPUs (AMD EPYC), summing to 95 s.", "BoltzTraP2, band interpolation and Boltzmann transport (13 atoms, 20 bands, 6,944 irreducible k-points): 2.9 min on 32 vCPUs (Intel Xeon).", "Together these used 9.7 vCPU-hours."]}}